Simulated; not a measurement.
{"formula": "Zr3SnN", "space_group": "Cmcm", "property": "Mössbauer parameters", "of": {"nucleus": "119Sn"}, "method": {"name": "r²SCAN", "program": "dft", "known_error": "In our tests its isomer shifts missed 27 measured ones by 0.12 mm/s on average, and its splittings were typically a quarter off, and too large for tin(II)."}, "notes": ["The parameters are for atoms at rest. Velocities are for the γ ray of 23.87 keV. The splitting has the sign of eQVzz, for the excited level's tabulated quadrupole moment Q of −132 mb (Stone, IAEA, INDC(NDS)-0833, 2021).", "The isomer shift is against CaSnO₃ or SnO₂, from the density at the nucleus by a straight line that is fitted to the measured shifts of 27 sites. How well it ranks similar crystals hasn't been tested.", "Spin–orbit coupling is left out, which can move the gradients at and beside Sn. In our tests it moved some heavy elements' by next to nothing, and Bi's in Bi₂Se₃ by over half."], "values": {"sites": {"Sn": {"isomer_shift_mm_per_s": 1.72, "quadrupole_splitting_mm_per_s": -1.17, "Vzz_1e21_V_per_m2": 13.4, "asymmetry": 0.58, "Vzz_axis": "along a"}}}, "structure": {"cell": {"a": 3.47, "b": 11.777, "c": 8.99}, "sites": [["Zr", "4c", 0, 0.0429, 0.25], ["Zr", "8f", 0, 0.378, 0.0411], ["Sn", "4c", 0, 0.7476, 0.25], ["N", "4a", 0, 0, 0]], "relaxed_in": "r²SCAN", "starting_structure": "a calculated one from the Alexandria database"}, "ground_state": {"method": "r²SCAN", "program": "dft", "energy_above_hull_meV_per_atom": 0, "magnetic_order": "none"}, "notes_on_the_results": {"notes": ["By Löwdin's projections, Sn's valence shell holds 1.33 s and 3.17 p electrons, of which the p orbital along the axis of Vzz holds 0.93 electrons, and the two across it 1.12 each on average. These counts move charge from anions to cations, so they compare only between sites with like neighbours, and to about 0.03 electron. In our tests an imbalance of under 0.2 electron followed the gradient poorly. In a few test crystals an s electron was worth about +3.6 mm/s of shift, and a p electron −0.4."]}, "run_times": {"this_property": ["r²SCAN single point with electric field gradients, 2 runs (10 atoms): 14 s (1,080 k-points) and 22 s (2,304 k-points) on 16 vCPUs (AMD EPYC).", "r²SCAN single point (10 atoms, 576 k-points): 33 s on 4 vCPUs (AMD EPYC).", "Together these used 12 vCPU-minutes."]}}